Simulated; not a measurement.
{"formula": "InN", "space_group": "P6_3mc", "property": "the electronic and static permittivities, Born charges and optical vibrations at Γ", "method": {"name": "the dielectric response, starting from the crystal as relaxed in r²SCAN", "program": "our DFT code", "as_run": ["Our DFT code calculated the response to a field and the vibrations at Γ by perturbation theory in r²SCAN, for the relaxed crystal. The k-mesh may be coarse for the vibrations. It wasn't refined further, since a small error in their forces would change the static permittivity by under 4%."], "in_general": "Perturbation theory gives the electronic permittivity and, except in most magnets, the Born charges. Where it can't take the ground state's functional, another stands in. Harmonic vibrations give the ions' part. Against measurements, r²SCAN's electronic permittivity was typically 5% off (HSE06's 2%), at worst 31% high or 66% low, and the top frequency 3%. Across 120 crystals, r²SCAN's static permittivity was typically 4% off below 20, and 21% above. Our DFT code gives the electrons' response and force constants. A repeat uses VASP. Our own scripts take slopes where runs give only forces or Berry phases, impose symmetry and sum rules, find the modes, and apply Gonze and Lee's formulas.", "caveats": ["In our tests r²SCAN's ε∞ was 7% above measurement in GaAs, but 29% in Cu₂O, whose band edge has d states."]}, "notes": ["Our DFT code calculated the response to a field and the vibrations at Γ by perturbation theory in r²SCAN, for the relaxed crystal. The k-mesh may be coarse for the vibrations. It wasn't refined further, since a small error in their forces would change the static permittivity by under 4%."], "caution": "Some of these results are doubtful; see the notes after them.", "values": {"electronic_permittivity": null, "static_permittivity": null, "refractive_index": null, "birefringence": null, "lowest_optical_vibration_at_Γ_in_cm⁻¹": null, "highest_vibration_at_Γ_without_the_longitudinal_shift_in_cm⁻¹": null, "highest_vibration_at_Γ_with_the_longitudinal_shift_in_cm⁻¹": null}, "structure": {"cell": {"a": 3.548, "c": 5.722}, "sites": [["In", "2b", "1/3", "2/3", 0], ["N", "2b", "1/3", "2/3", 0.3794]], "relaxed_in": "r²SCAN", "starting_structure": "a measured one from the Crystallography Open Database"}, "notes_on_the_results": {"notes": ["This tool's values are printed only as calculated, and are too unsure to count as results. In r²SCAN the gap is only 0.07 eV, under our limit of 0.1 eV, below which the response to a field may not be converged.", "Electronic permittivity ε∞, with the ions held: 11.99 in the plane of a and b and 11.46 along c, with a mean of 11.81. Well below the gap and above the vibrations, the mean gives a refractive index of 3.437, and the birefringence is 0.078, with the lower index for a field along c. In r²SCAN, whose gaps are usually too narrow, the least direct gap is only 0.07 eV, so the index and the figures that follow from it may be too large. In our tests r²SCAN's ε∞ was 7% above measurement in GaAs, but 29% in Cu₂O, whose band edge has d states.", "Born charges in e, as means over directions: In +2.95, N −2.95. For a shift and a field along c they are +3.07 and −3.07.", "Static permittivity, with the ions free and the cell held: 16.8 in the plane of a and b and 17.6 along c, with a mean of 17.0. Of the 5.23 that the ions add to the mean, 3.19 comes from the vibration at 469 cm⁻¹ (kinetic energy 89% N and 11% In) and 2.04 from that at 442 cm⁻¹ (89% N and 11% In). The polar vibrations' mean frequency, weighted by what each adds and taken over inverse squares, is 458 cm⁻¹.", "Optical vibrations at Γ, without the longitudinal shift, in cm⁻¹: 87 (×2), 225, 442*, 469* (×2), 485 (×2), 573. Those marked * are infrared-active. The lowest one's kinetic energy is 92% In, and the highest one's 99% N. With the field that a long polar wave brings, the polar vibrations reach 555 cm⁻¹ at most, so the highest frequency is still the 573 of one that isn't polar."], "on_the_method": {"caveats": ["This tool's values are printed only as calculated, and are too unsure to count as results.", "In r²SCAN, whose gaps are usually too narrow, the least direct gap is only 0.07 eV, so the index and the figures that follow from it may be too large."]}}, "run_times": {"this_calculation": ["Our DFT code, r²SCAN DFPT Γ-point phonons, permittivity and Born charges with their ground state (4 atoms, 847 k-points, 4,800-point non-uniform k-mesh for the field's response in a reduced basis): 77 s on 16 vCPUs (Intel Xeon)."]}}